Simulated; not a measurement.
{"formula": "Bi2AuO5", "space_group": "P4/ncc", "property": "plasma frequency and Fermi velocity", "method": {"name": "r²SCAN", "program": "The DFT code and BoltzTraP2 26.3.1", "known_error": "In our tests on 28 metals, its plasma frequencies missed the measured ones by 13% in the median and were mostly too high, most of all in the magnets Fe and FeSn, at 1.7 and 2.6 times the measured."}, "notes": ["BoltzTraP2 interpolated the bands from 828 irreducible k-points. The sums over the Fermi surface are at 300 K, without spin–orbit coupling. The plasma frequency is Drude's, unscreened. All electrons are taken to have one mean free path λ, which isn't calculated. Correlations that make electrons heavier are left out."], "values": {"plasma_frequency_eV": 1.42, "rms_fermi_velocity_1e5_m_per_s": 1.65, "resistivity_times_mean_free_path_1e-16_ohm_m2": 44.2, "lowest_plasma_frequency_eV": 0.64, "highest_plasma_frequency_eV": 1.68, "resistivity_times_mean_free_path_along_best_axis_1e-16_ohm_m2": 32.3, "resistivity_times_mean_free_path_along_worst_axis_1e-16_ohm_m2": 171}, "structure": {"origin_choice": 2, "cell": {"a": 8.665, "c": 5.772}, "sites": [["Bi", "8f", 0.1026, 0.8974, 0.25], ["Au", "4c", 0.25, 0.25, 0.102], ["O", "4b", 0.75, 0.25, 0], ["O", "16g", 0.0358, 0.171, 0.1151]], "relaxed_in": "r²SCAN", "starting_structure": "a calculated one from the Materials Project"}, "ground_state": {"method": "r²SCAN", "program": "dft", "energy_above_hull_meV_per_atom": 27, "magnetic_order": "none"}, "notes_on_the_results": {"notes": ["The plasma frequency is 1.68 eV in the ab plane and 0.64 along c, with a root mean square of 1.42. On their own k-mesh, these sums have 0.38 states per eV and atom at the Fermi level.", "The resistivity times λ is 32.3 × 10⁻¹⁶ Ω m² in the ab plane and 171 along c, with a harmonic mean of 44.2.", "The remaining notes are on the crystal's structure and ground state.", "The ground state's Fermi level lies about 0.6 eV below a gap of about 1.1 eV, with 4 holes between them for every 32 atoms."]}, "run_times": {"this_property": ["r²SCAN single point with band energies, 10 runs (32 atoms, 175 k-points): from 23 s (bands at 135 k-points) to 2.2 min (bands at 320 k-points) on 16 vCPUs, summing to 14 min.", "BoltzTraP2, band interpolation and Boltzmann transport, 5 runs (32 atoms): from 2 s (7 bands, 27 irreducible k-points) to 9 s (8 bands, 828 irreducible k-points) on 4 vCPUs (AMD EPYC), summing to 18 s.", "Together these used 3.8 vCPU-hours."]}}